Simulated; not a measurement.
{"formula": "Ca2Mn2O5", "space_group": "Cm", "property": "orbital make-up of the electronic states", "method": {"name": "r²SCAN+U (U = 1.7 eV on Mn), with Löwdin's projections of the states", "program": "our DFT code", "known_error": "In our tests on eleven compounds of Cr to Ni, VASP's U, which acts on other orbitals than our DFT code's, gave the d states 1 to 9 points more of the valence edge, in one made the lowest empty state another band's, and moved the d states' centre up by up to 0.4 eV and the anion's p down by up to 0.6 in the five where those were compared, while another choice of orbitals often changes a share by 10 to 60% of itself."}, "notes": ["Our DFT code projects the states on free atoms' orbitals, made orthogonal by Löwdin's method, and our own script averages over energy, so counts and shares are approximate.", "A shell's centre is the mean energy of the middle 80% of its filled states, over all its element's atoms, and its marks are the means around their 10% and 90% points. Its count includes its share of the bonds, so a formally empty shell has one too.", "What a shell has below the lowest energy that is counted, as in the 2s bands of N, O and F, is left out, so its count can be short.", "Energies are from the Fermi level, and states are counted down to −12 eV. A shell may have gaps between its marks, so its centre is a mean and needn't be a level. Weight in a distant band can pull a mark far out, and the centre too.", "The U lowers the filled states of the shell that it acts on and raises the empty ones, so these figures depend on its size.", "Densities of states are of both spins, and are converged to about 5%, except beside narrow peaks and in dips. Those at the Fermi level are averaged over about 0.1 eV, so beside a steep edge they take in its tail.", "The rest of the states lies in shells that aren't named, such as most elements' outer s, or in no orbital, as between the atoms. Most metals' empty p shells aren't projected on, so their neighbours' counts and shares take in part of that weight.", "The empty d shell of Ca is projected on for the shares, and not for the counts.", "The d shell of Ca is wide enough to take in part of the neighbours' states, so its weight at the Fermi level can be too high.", "The remaining notes are on the crystal's structure and ground state.", "r²SCAN+U can choose the wrong magnetic order, or give one to a crystal that really has none."], "caution": "The crystal's structure or ground state is in some doubt; see the notes after the results.", "values": {"filled_shells": {"Mn 3d": {"electrons_per_atom": 5.0, "centre_eV": -4.23, "lower_mark_eV": -6.4, "upper_mark_eV": -1.4}, "O 2p": {"electrons_per_atom": 5.2, "centre_eV": -3.86, "lower_mark_eV": -6.0, "upper_mark_eV": -2.0}}, "states_at_the_fermi_level_per_eV_per_atom": 0.064, "mean_states_per_eV_per_atom_in_ranges_from_the_fermi_level": {"−1.5 to 0 eV": 0.18, "−0.3 to 0 eV": 0.074, "0 to 0.3 eV": 0.13, "0 to 1.5 eV": 0.1}, "shares_at_the_fermi_level_percent": {"Mn 3d": 51, "O 2p": 40, "Ca 3d": 1, "the rest": 8}, "states_at_the_fermi_level_per_eV_per_atom_of_its_element": {"Ca 3d": 0.003, "Mn 3d": 0.15, "O 2p": 0.046}}, "structure": {"cell": {"a": 7.663, "b": 14.961, "c": 5.373, "beta": 134.1}, "sites": [["Ca", "4b", 0, 0.1417, 0], ["Ca", "4b", 0.0439, 0.3561, 0.0314], ["Mn", "2a", 0.0894, 0, 0.6181], ["Mn", "2a", 0.4643, 0, 0.5086], ["Mn", "4b", 0.0174, 0.2489, 0.5043], ["O", "2a", 0.1401, 0, 0.0478], ["O", "2a", 0.4435, 0, 0.85], ["O", "4b", 0.0703, 0.3826, 0.5652], ["O", "4b", 0.2654, 0.2338, 0.004], ["O", "4b", 0.2704, 0.2421, 0.5096], ["O", "4b", 0.4633, 0.379, 0.4203]], "relaxed_in": "r²SCAN+U (U = 1.7 eV on Mn)", "starting_structure": "a calculated one from the Materials Project"}, "ground_state": {"method": "r²SCAN+U", "program": "our DFT code", "energy_above_hull_meV_per_atom": 70, "magnetic_order": "ferromagnetic", "kind_of_order_is_decided_in_this_method": false}, "notes_on_the_results": {"notes": ["Within 1.5 eV of the Fermi level the density of states, per eV and atom and averaged over about 0.1 eV, is highest (0.33) at the lower end of that range. Within 1.5 eV of the Fermi level it is lowest (0.057) at +0.95 eV.", "The remaining notes are on the crystal's structure and ground state.", "The crystal's relaxation began in space group P1 with 18 atoms in the primitive cell, and ended within 0.03 Å of the higher symmetry of space group Cm.", "Another structure of this formula, one from the Materials Project in space group Pbam, lies 37 meV per atom below the crystal.", "The electrons with a U may settle in several states, and this is the lowest that a search found in this cell.", "The crystal comes out as a metal with its U, which suits insulators: a U favours moments, and an order of charges or orbitals that would open a gap can be missed."]}, "run_times": {"this_property": ["Our DFT code, r²SCAN+U single point with density of states, 2 runs (18 atoms, 245 k-points, 1,521-point k-mesh for the density of states, spin-polarised): 5.8 to 11 min each on 16 vCPUs.", "Of these, the runs added for the analysis of the shells (methods run: r²SCAN+U) used 3.0 vCPU-hours.", "Of these, the runs added for the analysis of the Fermi level (methods run: r²SCAN+U) used 92 vCPU-minutes.", "A calculation may also rest on runs that weren't added for it."]}}